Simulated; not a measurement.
{"formula": "RuP4", "space_group": "P-1", "property": "relaxed structure and ground state", "method": {"name": "optB88-vdW", "program": "VASP 6.6.1", "in_general": "The crystal is relaxed with density functional theory in VASP, a plane-wave PAW code, using optB88-vdW, a nonlocal van der Waals functional, with spin. DFT starts from a learned potential's guess (PET-MAD or PET-OMat) where that lies near the starting structure, and from the starting structure too where the guess goes far. A few collinear magnetic orders are tried wherever a moment survives, and the relaxation keeps the starting symmetry unless such an order lowers it. All this is at 0 K, for perfectly ordered crystals, without zero-point energy, spin–orbit coupling or a Hubbard U. VASP gives the energies, forces and stresses, and our own optimiser moves the atoms and the cell, with the stress corrected for the finite cutoff."}, "values": {"volume_Å3_per_atom": 15.97, "density_g_per_cm3": 4.68, "formation_energy_eV_per_atom": -0.447, "band_gap_eV": 1.06, "least_direct_gap_eV": 1.25, "magnetic_order": "none"}, "structure": {"cell": {"a": 4.768, "b": 7.22, "c": 7.608, "alpha": 111.05, "beta": 90.38, "gamma": 100.54}, "sites": [["Ru", "1a", 0, 0, 0], ["Ru", "2i", 0.0582, 0.6262, 0.3289], ["P", "2i", 0.1775, 0.1621, 0.785], ["P", "2i", 0.2053, 0.7041, 0.876], ["P", "2i", 0.2728, 0.4266, 0.4508], ["P", "2i", 0.3397, 0.9141, 0.5622], ["P", "2i", 0.3909, 0.1684, 0.2312], ["P", "2i", 0.4008, 0.6317, 0.0999]], "relaxed_in": "optB88-vdW", "starting_structure": "a measured one from the Crystallography Open Database", "before_relaxation": {"space_group": "P-1", "cell": {"a": 4.713, "b": 7.145, "c": 7.519, "alpha": 111.08, "beta": 90.35, "gamma": 100.48}, "sites": [["Ru", "1a", 0, 0, 0], ["Ru", "2i", 0.0583, 0.6206, 0.3286], ["P", "2i", 0.178, 0.1622, 0.7852], ["P", "2i", 0.2048, 0.7039, 0.8751], ["P", "2i", 0.2729, 0.4271, 0.4511], ["P", "2i", 0.3405, 0.9144, 0.563], ["P", "2i", 0.3914, 0.1679, 0.2315], ["P", "2i", 0.4021, 0.6317, 0.099]]}}, "measured": ["Measured at an unlisted temperature: a = 4.713 Å, b = 7.145 Å, c = 7.519 Å, α = 111.08°, β = 90.35° and γ = 100.48° (Braun and Jeitschko, Zeitschrift für anorganische und allgemeine Chemie 445, 157, 1978; COD 1534314). The relaxed volume is 3.4% larger. In the measured cell, the relaxed fractional coordinates put every atom within 0.04 Å of its measured place."], "notes_on_the_results": {"notes": ["Relaxed RuP₄: space group P-1, 15 atoms in the primitive cell, 15.97 Å³ per atom, 4.68 g/cm³", "Neighbours: Ru1 and Ru2 have 6 P at 2.34 to 2.43 Å [RuP₆ octahedron, angles 78 to 99°]. P1, P2 and P3 have 2 P at 2.18 to 2.27 Å and 2 Ru at 2.34 to 2.43 Å. P4, P5 and P6 have 3 P at 2.18 to 2.33 Å and 1 Ru at 2.36 to 2.40 Å. The shortest Ru–Ru distance is 3.67 Å.", "Formation energy: −0.447 eV per atom, from hcp Ru (space group P6_3/mmc) and black P (space group Cmce; measured enthalpies usually start from red P or else from white P, which lies higher).", "Magnetism: no moments survive from a start with parallel spins.", "Band gap (optB88-vdW): 1.06 eV, indirect, from a point near k = (−0.25, 0.37, 0.25) to a point near k = (−0.18, 0.05, 0.38). At their nearest, the two edges' k-points lie 0.28 Å⁻¹ apart. The least direct gap is 1.25 eV, at a point near k = (−0.22, 0.28, 0.23). Here k is in the reciprocal axes of the conventional cell."]}, "run_times": {"this_calculation": ["VASP, optB88-vdW single point, 2 runs (15 atoms): 50 s (24 k-points, spin-polarised, light settings) and 84 s (96 k-points) on 32 vCPUs (AMD EPYC).", "The learned potential PET-OMat, finite-difference Hessian to precondition DFT's relaxation, 2 runs (15 atoms): 18 to 20 s each on 4 vCPUs (AMD EPYC).", "VASP, optB88-vdW relaxation, 2 runs (15 atoms): 2.3 min (24 k-points, 4 steps) and 2.6 min (96 k-points, 3 steps) on 32 vCPUs (AMD EPYC).", "VASP, optB88-vdW single point with band energies (15 atoms, 45 k-points, bands at 293 k-points): 3.0 min on 32 vCPUs (Intel Xeon).", "Together these used 5.4 vCPU-hours."]}}